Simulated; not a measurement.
{"formula": "CsHgAsS3", "space_group": "P2_1/c", "property": "effective masses", "method": {"name": "r²SCAN+rVV10 without spin–orbit coupling or phonons, as the bare bands' conductivity masses, averaged over each edge's carriers at 300 K", "program": "The DFT code and BoltzTraP2 26.3.1", "known_error": "We have no test on bands as narrow as its holes', whose masses depend strongly on the functional, and whose real carriers often hop as small polarons, while in our tests the electrons' masses of 12 semiconductors were 8% off HSE06's."}, "notes": ["A carrier's mass is the harmonic mean over directions.", "The distance to the next band is the least at one k-point, among the states within 0.1 eV of the edge.", "Coordinates of k are in the reciprocal axes of the conventional cell.", "The remaining notes are on the crystal's structure and ground state.", "The gap in r²SCAN+rVV10 is typically 20 to 30% too narrow, by our tests."], "caution": "Some of these results are doubtful; see the notes after them.", "values": {"electron_mass_mₑ": 0.48, "electron_masses_by_direction_mₑ": {"at 8° from c": 0.31, "along b": 0.45, "at 8° from the normal to the bc plane": 1.2}, "electron_density_of_states_mass_mₑ": 0.54, "effective_density_of_conduction_states_at_300_K_per_cm3": 1e+19, "conduction_bottom_at": "Γ", "distance_to_the_next_conduction_band_eV": 0.72, "hole_mass_mₑ": 3.0, "hole_masses_by_direction_mₑ": {"at 2° from c": 1.4, "along b": 5.5, "at 2° from the normal to the bc plane": 8.6}, "hole_density_of_states_mass_mₑ": 5.4, "effective_density_of_valence_states_at_300_K_per_cm3": 3.1e+20, "valence_top_at": "near k = (0, 0.25, 0)", "distance_to_the_next_valence_band_eV": 0.0}, "structure": {"cell": {"a": 10.092, "b": 6.66, "c": 13.971, "beta": 131.58}, "sites": [["Cs", "4e", 0.1157, 0.2128, 0.181], ["Hg", "4e", 0.4843, 0.1523, 0.1371], ["As", "4e", 0.3997, 0.6422, 0.0332], ["S", "4e", 0.2188, 0.1105, 0.4809], ["S", "4e", 0.2558, 0.6972, 0.346], ["S", "4e", 0.3357, 0.6543, 0.6306]], "relaxed_in": "r²SCAN+rVV10", "starting_structure": "a measured one from the Crystallography Open Database"}, "ground_state": {"method": "r²SCAN+rVV10", "program": "dft", "energy_above_hull_meV_per_atom": 0, "magnetic_order": "none"}, "notes_on_the_results": {"notes": ["HSE06 puts the valence top at Γ, so the holes' masses may differ from these."]}, "run_times": {"this_property": ["r²SCAN+rVV10 single point with band energies, 7 runs (24 atoms, 18 k-points): from 8 s (bands at 1 k-point) to 67 s (bands at 320 k-points) on 16 vCPUs (AMD EPYC), summing to 5.0 min.", "BoltzTraP2, band interpolation and Boltzmann transport (24 atoms, 10 bands, 569 irreducible k-points): 10 s on 4 vCPUs (AMD EPYC).", "Together these used 81 vCPU-minutes."]}}